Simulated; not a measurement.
{"title": "A matched pair for the selective deposition of Ru: RuO₄, with Hacac as the inhibitor, on Cu(111) and on SiOCH", "precursor": "RuO₄ [ruthenium tetroxide]", "inhibitor": "Hacac [acetylacetone (enol)]", "co-reactant": "H₂ [hydrogen]", "series": ["Selective deposition: each precursor, after Hacac [acetylacetone (enol)], on two surfaces. The first is bare Cu(111), and the second is methylated amorphous SiO₂ (a model of SiOCH), with 2.8 Si–CH₃ and 1.4 OH per nm²", "Selective deposition: RuO₄ [ruthenium tetroxide], after each inhibitor, on two surfaces. The first is bare Cu(111), and the second is methylated amorphous SiO₂ (a model of SiOCH), with 2.8 Si–CH₃ and 1.4 OH per nm²"], "method": "Plane-wave PAW DFT, on periodic slabs. Learned potentials quenched any glass and proposed the poses and paths, and r²SCAN+rVV10 refined the lowest, so it gives the structures, bond lengths and charges. The other functionals' energies are single points on those structures, with hybrids only where the slab has a gap. A lower pose or path may exist, and only a few sorts of first reaction were searched. On a layer those were up to three sorts at what is left of the surface, and one attack on the inhibitor.", "known_errors": "Such calculations failed our test of whether they predict a measured selectivity. A kinetic rule, which we fixed beforehand, turned their energies into a call of growth on one surface, on the other, or with no selectivity. It was right for 22 of 50 published cases (44%), where always saying “no selectivity” is right for 25. Of the 25 selective cases it got 6 and had 3 backwards, and it called 9 of the other 25 selective. Where all the functionals agreed it was right for 19 of 38. On 24 further cases it got 11, as does that same guess. This tests the slabs, the energies and that rule together, and says nothing of any one energy's accuracy. The simpler comparisons of rates that are given here weren't tested themselves, and neither they nor the methods' agreement should be read as a forecast of whether or where a film grows. Each surface is one small, ideal patch, which is taken to stay as it is. A rate is that of the most reactive site that was found, however scarce, so a face with few such sites can seem as reactive as one with many. Steps, grain boundaries, dirt, later reactions, the precursor's decomposition in the gas and the growth of nuclei are left out, so a ratio of first steps' rates isn't a film's selectivity. This method's transition states missed our check against measurements: r²SCAN+rVV10 put 18 of 19, mostly of small molecules on silicon and metals, lower against the gas than experiments do, and was off by 0.38 eV on average (76% of their mean size, or 3.7 decades in a rate at 250 °C), and rev-vdW-DF2 by 0.30 eV (59%). A second check judged r²SCAN+rVV10's mean errors by pass marks that we fixed beforehand. Its measurements are mostly of small molecules, and its desorptions mostly of weakly bound ones, near 200 K. The 55 free-energy barriers to desorption from metals were 22% off, mostly too high, which passes, but is no better than guessing one value for all (rev-vdW-DF2 was 30% off, mostly too low, and misses). Without Au and Ag r²SCAN+rVV10's error is 32%, which would miss. The 31 on bare oxides and graphite were 18% off, which passes (rev-vdW-DF2 was 29% off, and misses). The 20 prefactors of desorption were 1.5 decades off, mostly too high, which only just passes, but is no better than guessing one value for all. The 16 free-energy barriers to a first reaction on metals were 26% off, mostly too low, which misses (rev-vdW-DF2 was 26% off, mostly too low, and misses). The 14 free-energy barriers to a layer's decomposition on metals were 51% off, mostly too high, which misses, and is no better than guessing one value for all (rev-vdW-DF2 was 50% off, and misses). The worst was four times too high, in a perfect layer that left its fragments no free site, and 3 more layers gave no value. The 10 chances that a precursor reacts at a collision were 4.2 decades off, too high in 8, which misses, and is no better than guessing one value for all (rev-vdW-DF2 was 4.0 decades off, too high in 8, and misses). About half of those references are our estimates from the dose that saturates a face, whereas the calculation is for its best site. The 12 chances that H₂ or CH₄ reacts at a collision with a metal were 1.6 decades off, too high in 12, which passes (rev-vdW-DF2 was 1.0 decades off, too high in 10, and passes). The 43 full layers' densities were 27% off, which misses. On metals the outcome was right for 42 of 43 molecules that react on heating, and 18 of 27 that leave whole, which misses. Another 5 of its slowest cases hadn't ended. No rate was checked for a precursor of Mo, Ru or Hf, on a native oxide, or for any precursor on a layer. The SiOCH slab may not be in its lowest form. ", "definitions": "Energies are electronic ones, in eV, with no zero-point term. A binding energy, a top and a reaction energy count from the surface and the molecule apart, and are negative where they lie lower. A reaction's top is its highest saddle, or what stands in for one, and its products may lie higher still. Its barrier is that top above the whole molecule's bound state, as it's given. No barrier was searched between that state and the gas or a path's start, so the desorption barrier is taken as the binding's size. A reaction's values are those of the site where its path was followed, and its product may lie lower at another. A table of the fastest reaction's rates takes each method's own fastest at each temperature. But on a layer each reaction's way in from the gas was followed too, and gives the top where it's the harder step. A layer's loss counts from the intact layer, with any co-reactant apart. It's that of one of the better-held molecules, so a weaker one may go sooner, and the last ones later. A method that has no value for it is given r²SCAN+rVV10's in the fates. Those and the uptakes are a freshly dosed layer's, before any co-reactant. A star marks what is bound to the surface, and ·H a molecule or ligand that has taken up a hydrogen.", "rates": {"about": "Rates are by transition-state theory, from each named method's energies on r²SCAN+rVV10's structures, with a value for each temperature. The spread is the range of the methods' logarithms. rev-vdW-DF2 and optB88-vdW are close kin, so their agreement shows little. Gases are ideal, with their translation, rigid rotation, symmetry number and spin. Calculated vibrations are r²SCAN+rVV10's harmonic ones, of the whole molecule and of the surface's light atoms that it engages. A small imaginary one counts as real, and any under 50 cm⁻¹ is raised to that. Vibrations from the clean face are r²SCAN+rVV10's harmonic ones for the same sort of state without the inhibitor, so they leave out any entropy that crowding takes. Estimated vibrations come from a rule of ours, which turns a gas's rigid motions into soft vibrations and is fitted to calculated ones, so their prefactors are only typical ones. On 919 calculated states, most of them outside that fit, it misses the free energy's thermal part by 12% on average (about 13-fold in a rate at 280 °C), and by far more with bulky ligands, so it's shifted to match a like calculated state where there is one. Every site is taken to cover 0.2 nm², to match the calculated one, to ignore its neighbours and to trap each molecule that strikes it while it's empty. Desorption follows from that by detailed balance. “At once” marks a constant over kT/h, about 10¹³ s⁻¹, where this theory fails and no spread is given. A reaction's rate is how fast an unreacted site is converted for good, if that were its only reaction. A product can fall back until its by-product leaves, or until a further step uses it up, which is assumed to take a second. Only the time that a site spends unreacted is counted, so a rate can exceed that step's. A layer's group that leaves as a molecule counts as lost only once it's in the gas. An H atom that splits off an arriving molecule on a metal is assumed not to return. The rate includes the wait for a molecule, so it can't exceed the collisions, and methods that all reach that limit may still differ on the barrier. Tunnelling, other conformers and a weakly bound molecule's free gliding are left out, so the spread isn't the whole error. These are single steps on an ideal face, and not rates of growth.", "celsius": [150, 250, 350], "pressures_Pa": {"precursor": 10, "inhibitor": 100, "co-reactant": 100}}, "surfaces": {"Cu(111)": {"is": "bare Cu(111)", "work_function_eV": {"r²SCAN+rVV10": 4.93}}, "SiOCH": {"is": "methylated amorphous SiO₂ (a model of SiOCH), with 2.8 Si–CH₃ and 1.4 OH per nm²", "note": "This is one patch of 1.5 nm² of one glass, whose sites differ from each other and from other patches'. It has strained small rings, and hollows about 5 Å deep. Its methyls are all on top, where a real low-k film also has them inside, and often pores.", "slab's_band_edges_from_the_vacuum_eV": {"r²SCAN+rVV10": {"highest_filled": -7.73, "lowest_empty": -1.43}, "HSE06-D3(BJ)": {"highest_filled": -8.57, "lowest_empty": -1.24}}}}, "precursor_on_the_clean_surfaces": {"Cu(111)": {"cell": "0.88 nm², 64 atoms before the gas, 4×4 k-points and 540 eV", "whole_molecule": {"held_by": "9 bonds between its O and the face's Cu and 1 bond between its Ru and the face's Cu", "shortest_distances_Å": {"its O to the face's Cu": 1.97, "its Ru to the face's Cu": 2.66}, "its_most_stretched_bond": "Ru–O, by 14%", "bader_charge_of_the_bound_molecule_e": -1.94, "binding_energy_eV": {"r²SCAN+rVV10": -3.62, "rev-vdW-DF2": -2.58, "optB88-vdW": -2.7, "spread": "1.04 eV (29%)"}, "vibrations": "calculated", "desorption": {"log10_prefactor_per_second_at_250_C": 16.9, "log10_rate_constant_per_second": {"r²SCAN+rVV10": [-25.5, -17.4, -11.9], "rev-vdW-DF2": [-13.1, -7.3, -3.5], "optB88-vdW": [-14.5, -8.4, -4.4], "spread": [12.4, 10.1, 8.4]}}}, "fastest_reaction_by_r²SCAN+rVV10_at_250_C": {"equation": "RuO₄ → RuO₃* + O*", "doubts": ["Some of these results are doubtful; see the notes after them."], "sort": "scission of its Ru–O bond", "lengths_at_its_top_Å": {"Ru–O, parting": 2.71}, "bader_charge_of_the_gas's_atoms_at_its_end_e": -2.28, "barrier_eV": {"r²SCAN+rVV10": 0.81, "rev-vdW-DF2": 0.79, "optB88-vdW": 0.8, "spread": "0.02 eV (2%)"}, "top_eV": {"r²SCAN+rVV10": -2.81, "rev-vdW-DF2": -1.79, "optB88-vdW": -1.9, "spread": "1.02 eV (36%)"}, "reaction_energy_eV": {"r²SCAN+rVV10": -3.31, "rev-vdW-DF2": -2.19, "optB88-vdW": -2.28, "spread": "1.12 eV (34%)"}, "vibrations": "calculated", "log10_prefactor_per_second_at_250_C": 13.0, "notes_on_the_results": {"doubts": ["By r²SCAN+rVV10 at 250 °C its product mostly falls back, so its rate rests on the assumed further step, and would be higher if that is quicker, as when its parts move apart on the metal or one of them desorbs.", "One of its bonds parts where no saddle was located, so its saddle is that of another stage.", "Its reaction energy is that of a lower form of the product, to which no way was calculated."]}}, "log10_rate_of_the_fastest_reaction_per_site_per_second": {"r²SCAN+rVV10": [-3.0, -2.3, -1.9], "rev-vdW-DF2": [-3.9, -3.1, -2.5], "optB88-vdW": [-4.2, -3.3, -2.7], "spread": [1.2, 1.0, 0.8]}}, "SiOCH": {"cell": "1.45 nm², 109 atoms before the gas, 1×1 k-points and 540 eV", "doubts": ["Some of these results are doubtful; see the notes after them."], "whole_molecule": {"held_by": "1 hydrogen bond between its O and the face's H", "shortest_distances_Å": {"its O to the face's H": 2.04}, "bader_charge_of_the_bound_molecule_e": -0.03, "binding_energy_eV": {"r²SCAN+rVV10": -0.6, "rev-vdW-DF2": -0.48, "optB88-vdW": -0.69, "HSE06-D3(BJ)": -0.7, "ωB97M-V": -0.58, "spread": "0.22 eV (37%)"}, "vibrations": "calculated", "desorption": {"log10_prefactor_per_second_at_250_C": 15.4, "log10_rate_constant_per_second": {"r²SCAN+rVV10": [9.5, 10.7, 11.4], "rev-vdW-DF2": [11.0, 11.9, 12.5], "optB88-vdW": [8.5, 9.8, 10.7], "HSE06-D3(BJ)": [8.4, 9.8, 10.6], "ωB97M-V": [9.8, 10.9, 11.6], "spread": [2.6, 2.1, 1.9]}}}, "fastest_reaction_by_r²SCAN+rVV10_at_250_C": {"equation": "C–H* + RuO₄ → C–(RuO₄·H)*", "doubts": ["Some of these results are doubtful; see the notes after them."], "sort": "addition of the face's C–H to two of its oxo ligands", "lengths_at_its_top_Å": {"C–H, parting": 1.49, "H–O, forming": 1.12, "O–C, forming": 2.27}, "bader_charge_of_the_gas's_atoms_at_its_end_e": -1.21, "barrier_eV": {"r²SCAN+rVV10": 1.39, "rev-vdW-DF2": 1.3, "optB88-vdW": 1.37, "HSE06-D3(BJ)": 1.3, "ωB97M-V": 1.37, "spread": "0.09 eV (6%)"}, "top_eV": {"r²SCAN+rVV10": 0.78, "rev-vdW-DF2": 0.83, "optB88-vdW": 0.68, "HSE06-D3(BJ)": 0.6, "ωB97M-V": 0.79, "spread": "0.23 eV (29%)"}, "reaction_energy_eV": {"r²SCAN+rVV10": -1.36, "rev-vdW-DF2": -1.07, "optB88-vdW": -1.23, "HSE06-D3(BJ)": -2.16, "ωB97M-V": -2.54, "spread": "1.47 eV (108%)"}, "vibrations": "calculated", "log10_prefactor_per_second_at_250_C": 11.5, "notes_on_the_results": {"doubts": ["Its reaction energy is that of a lower form of the product, to which no way was calculated."]}}, "log10_rate_of_the_fastest_reaction_per_site_per_second": {"r²SCAN+rVV10": [-8.9, -7.2, -6.0], "rev-vdW-DF2": [-9.5, -7.7, -6.4], "optB88-vdW": [-7.7, -6.3, -5.2], "HSE06-D3(BJ)": [-6.7, -5.4, -4.5], "ωB97M-V": [-9.0, -7.3, -6.1], "spread": [2.8, 2.3, 1.9]}, "other_reactions": [{"equation": "O–H* + RuO₄ → O–RuO₃(OH)*", "r²SCAN+rVV10": {"top_eV": 0.74, "reaction_energy_eV": 0.54}, "notes_on_the_results": {"doubts": ["At 250 °C its product mostly falls back."]}}], "notes_on_the_results": {"doubts": ["The search for poses also met a reacted state at about -1.7 eV in r²SCAN+rVV10, below the bound molecule and every product on the surface that is given. No path to it is given, so the molecule may be held more firmly than these values and rates suggest."]}}}, "inhibitor_on_the_clean_surfaces": {"Cu(111)": {"cell": "0.88 nm², 64 atoms before the gas, 4×4 k-points and 540 eV", "whole_molecule": {"held_by": "no bond or hydrogen bond, going by distances", "shortest_distances_Å": {"its O to the face's Cu": 2.33}, "bader_charge_of_the_bound_molecule_e": -0.06, "binding_energy_eV": {"r²SCAN+rVV10": -0.81, "rev-vdW-DF2": -0.54, "optB88-vdW": -0.69, "spread": "0.27 eV (33%)"}, "vibrations": "calculated", "desorption": {"log10_prefactor_per_second_at_250_C": 16.5, "log10_rate_constant_per_second": {"r²SCAN+rVV10": [7.9, 9.5, 10.6], "rev-vdW-DF2": [11.1, 12.2, 12.8], "optB88-vdW": [9.3, 10.7, 11.6], "spread": [3.2, 2.7, 2.2]}}}, "fastest_reaction_by_r²SCAN+rVV10_at_250_C": {"equation": "Hacac → acac* + H*, by O–H scission", "doubts": ["Some of these results are doubtful; see the notes after them."], "sort": "scission of its O–H bond", "lengths_at_its_top_Å": {"O–H, parting": 1.39}, "bader_charge_of_the_gas's_atoms_at_its_end_e": -1.04, "barrier_eV": {"r²SCAN+rVV10": 1.0, "rev-vdW-DF2": 1.08, "optB88-vdW": 1.11, "spread": "0.11 eV (11%)"}, "top_eV": {"r²SCAN+rVV10": 0.19, "rev-vdW-DF2": 0.54, "optB88-vdW": 0.42, "spread": "0.35 eV (184%)"}, "reaction_energy_eV": {"r²SCAN+rVV10": -1.01, "rev-vdW-DF2": -0.4, "optB88-vdW": -0.54, "spread": "0.61 eV (60%)"}, "vibrations": "calculated", "log10_prefactor_per_second_at_250_C": 12.7, "notes_on_the_results": {"doubts": ["By r²SCAN+rVV10 at 250 °C its H could return within a second, so its rate holds only if that H is carried off.", "Its reaction energy is that of a lower form of the product, to which no way was calculated."]}}, "log10_rate_of_the_fastest_reaction_per_site_per_second": {"r²SCAN+rVV10": [0.5, 0.6, 0.8], "rev-vdW-DF2": [-3.7, -2.8, -2.1], "optB88-vdW": [-2.2, -1.6, -1.1], "spread": [4.2, 3.4, 2.9]}, "other_reactions": [{"equation": "Hacac → C₅H₇O₂* + H*, by C–H scission", "r²SCAN+rVV10": {"top_eV": 0.07, "reaction_energy_eV": -0.78}}]}, "SiOCH": {"cell": "1.45 nm², 109 atoms before the gas, 1×1 k-points and 540 eV", "whole_molecule": {"held_by": "1 hydrogen bond between its O and the face's H", "shortest_distances_Å": {"its O to the face's H": 1.67}, "bader_charge_of_the_bound_molecule_e": 0.04, "binding_energy_eV": {"r²SCAN+rVV10": -0.84, "rev-vdW-DF2": -0.79, "optB88-vdW": -1.01, "HSE06-D3(BJ)": -0.89, "ωB97M-V": -0.87, "spread": "0.22 eV (26%)"}, "vibrations": "calculated", "desorption": {"log10_prefactor_per_second_at_250_C": 17.5, "log10_rate_constant_per_second": {"r²SCAN+rVV10": [8.8, 10.5, 11.6], "rev-vdW-DF2": [9.4, 11.0, 12.0], "optB88-vdW": [6.8, 8.9, 10.3], "HSE06-D3(BJ)": [8.2, 10.0, 11.2], "ωB97M-V": [8.5, 10.2, 11.4], "spread": [2.6, 2.1, 1.7]}}}, "fastest_reaction_by_r²SCAN+rVV10_at_250_C": {"equation": "OH* + Hacac → acac* + H₂O", "doubts": ["Its top is the highest structure on the lowest way through all that DFT's search calculated, and may be no true saddle.", "Some of these results are doubtful; see the notes after them."], "sort": "condensation of its O–H with the face's O–H group", "lengths_at_its_top_Å": {"O–H, parting": 2.33, "Si–O, parting": 2.37, "H–O, forming": 0.98, "Si–O, forming": 1.65}, "barrier_eV": {"r²SCAN+rVV10": 1.14, "rev-vdW-DF2": 1.24, "optB88-vdW": 1.19, "HSE06-D3(BJ)": 1.22, "ωB97M-V": 1.07, "spread": "0.17 eV (15%)"}, "top_eV": {"r²SCAN+rVV10": 0.29, "rev-vdW-DF2": 0.45, "optB88-vdW": 0.18, "HSE06-D3(BJ)": 0.33, "ωB97M-V": 0.2, "spread": "0.27 eV (93%)"}, "reaction_energy_with_the_by_product_in_the_gas_eV": {"r²SCAN+rVV10": 0.31, "rev-vdW-DF2": 0.36, "optB88-vdW": 0.1, "HSE06-D3(BJ)": 0.22, "ωB97M-V": 0.09, "spread": "0.27 eV (87%)"}, "the_same_with_the_product_settled_to_a_lower_form_which_the_rates_do_not_use_eV": {"r²SCAN+rVV10": 0.0, "rev-vdW-DF2": 0.05, "optB88-vdW": -0.13, "HSE06-D3(BJ)": -0.03, "ωB97M-V": -0.12, "spread": "0.18 eV"}, "desorption_barrier_of_the_by_product_eV": {"r²SCAN+rVV10": 0.28, "rev-vdW-DF2": 0.21, "optB88-vdW": 0.26, "HSE06-D3(BJ)": 0.23, "ωB97M-V": 0.26, "spread": "0.07 eV (25%)"}, "vibrations": "calculated", "log10_prefactor_per_second_at_250_C": 11.7, "notes_on_the_results": {"doubts": ["An approximate top stands in for its transition state, so its rate is rough."]}}, "log10_rate_of_the_fastest_reaction_per_site_per_second": {"r²SCAN+rVV10": [-5.6, -4.7, -4.0], "rev-vdW-DF2": [-7.5, -6.2, -5.3], "optB88-vdW": [-4.3, -3.6, -3.1], "HSE06-D3(BJ)": [-6.1, -5.0, -4.3], "ωB97M-V": [-4.4, -3.7, -3.2], "spread": [3.2, 2.6, 2.2]}, "other_reactions": [{"equation": "Hacac → acac* + H*, by O–H scission, opening one of the face's Si–O bonds", "r²SCAN+rVV10": {"top_eV": 0.83, "reaction_energy_eV": -1.02}, "notes_on_the_results": {"doubts": ["A path with a saddle 0.10 eV lower was passed over, for its poorer product or its other stages."]}}]}}, "inhibitor_layers": {"Cu(111)": {"form": "a layer of C₅H₇O₂ from Hacac, held by O–Cu bonds (Hacac → C₅H₇O₂* + ½ H₂)", "molecules_in_the_cell": 4, "molecules_per_nm2": 2.7, "height_Å": 4.5, "bonds_to_the_face": {"O–Cu": {"for_each_molecule": 3.8, "mean_Å": 2.13}}, "share_of_the_face_hidden_from_above": 0.86, "widest_opening_from_above_Å": 1.4, "widest_opening_with_one_missing_Å": 4.9, "energy_of_adding_the_first_eV": {"r²SCAN+rVV10": -0.77, "rev-vdW-DF2": -0.24, "optB88-vdW": -0.4, "spread": "0.53 eV (69%)"}, "loss_by_H₂": {"equation": "C₅H₇O₂* + H₂ → Hacac + H*", "top_eV": {"r²SCAN+rVV10": 0.47, "rev-vdW-DF2": 0.52, "optB88-vdW": 0.58, "spread": "0.11 eV (23%)"}, "reaction_energy_with_the_by_product_in_the_gas_eV": {"r²SCAN+rVV10": 0.6, "rev-vdW-DF2": 0.32, "optB88-vdW": 0.67, "spread": "0.35 eV (58%)"}, "vibrations": "calculated", "log10_rate_per_molecule_per_second": {"r²SCAN+rVV10": [-2.1, -1.0, -0.3], "rev-vdW-DF2": [-2.7, -1.5, -0.7], "optB88-vdW": [-3.4, -2.1, -1.2], "spread": [1.3, 1.1, 0.9]}, "notes_on_the_results": {"doubts": ["This is of H₂'s binding. No bound state of the whole molecule was found."]}}}, "SiOCH": {"form": "a layer of C₅H₇O₂ from Hacac, held by O–Si bonds, in place of some of the face's OH (Hacac + OH* → C₅H₇O₂* + H₂O)", "doubts": ["Some of these results are doubtful; see the notes after them."], "molecules_in_the_cell": 1, "molecules_per_nm2": 0.7, "height_Å": 2.1, "bonds_to_the_face": {"O–Si": {"for_each_molecule": 2.0, "mean_Å": 1.8}}, "share_of_the_face_hidden_from_above": 0.25, "widest_opening_from_above_Å": 8.6, "face's_protons_left_in_the_cell": {"O–H": 1}, "energy_of_adding_the_first_eV": {"r²SCAN+rVV10": 0.0, "rev-vdW-DF2": 0.04, "optB88-vdW": -0.14, "HSE06-D3(BJ)": -0.03, "ωB97M-V": -0.12, "spread": "0.18 eV"}, "notes_on_the_results": {"doubts": ["By r²SCAN+rVV10 this form wouldn't be taken up in 100 s at 100 Pa and then stay for a second, between 100 and 300 °C, so the layer may not form.", "The layer that we call full hides 25% of the face, not counting the face's own groups, and has an opening 8.6 Å wide. Molecules in another form might fill that."]}}}, "precursor_on_a_full_layer": {"Cu(111)": {"cell": "1.48 nm², with 164 atoms in the slab and its layer, 2×2 k-points and a cutoff of 540 eV", "doubts": ["Some of these results are doubtful; see the notes after them."], "not_searched": ["No further reaction was searched, since in the learned potential the precursor reacts freely with the face itself."], "whole_molecule": {"held_by": "bonding of its O to the face's Cu and bonding of its Ru to the face's Cu", "shortest_distances_Å": {"its O to the face's Cu": 1.98}, "height_of_its_Ru_above_the_undisturbed_layer's_highest_heavy_atom_Å": -1.1, "bader_charge_of_the_bound_molecule_e": -2.18, "binding_energy_eV": {"r²SCAN+rVV10": -4.05, "rev-vdW-DF2": -2.95, "optB88-vdW": -3.15, "spread": "1.10 eV (27%)"}, "vibrations": "estimated", "desorption": {"log10_prefactor_per_second_at_250_C": 17.0, "log10_rate_constant_per_second": {"r²SCAN+rVV10": [-31.1, -21.9, -15.7], "rev-vdW-DF2": [-18.0, -11.3, -6.7], "optB88-vdW": [-20.4, -13.2, -8.4], "spread": [13.1, 10.6, 9.0]}}}, "fastest_reaction_by_r²SCAN+rVV10_at_250_C": {"equation": "RuO₄ → RuO₃* + O*", "doubts": ["Some of these results are doubtful; see the notes after them."], "sort": "scission of its Ru–O bond", "lengths_at_its_top_Å": {"Ru–O, parting": 2.43}, "barrier_eV": {"r²SCAN+rVV10": 0.6, "rev-vdW-DF2": 0.69, "optB88-vdW": 0.71, "spread": "0.11 eV (18%)"}, "top_eV": {"r²SCAN+rVV10": -3.45, "rev-vdW-DF2": -2.26, "optB88-vdW": -2.44, "spread": "1.19 eV (34%)"}, "reaction_energy_eV": {"r²SCAN+rVV10": -3.6, "rev-vdW-DF2": -2.37, "optB88-vdW": -2.55, "spread": "1.23 eV (34%)"}, "vibrations": "from the clean face and estimated", "log10_prefactor_per_second_at_250_C": 13.2, "notes_on_the_results": {"doubts": ["By r²SCAN+rVV10 at 250 °C its product mostly falls back, so its rate rests on the assumed further step, and would be higher if that is quicker.", "The search moved inhibitors by up to 1.9 Å across the face, and the energies include that. No barrier to those moves was calculated, so the layer may block more than this shows."]}}, "log10_rate_of_the_fastest_reaction_per_site_per_second": {"r²SCAN+rVV10": [-5.2, -4.1, -3.3], "rev-vdW-DF2": [-6.7, -5.3, -4.3], "optB88-vdW": [-7.0, -5.5, -4.5], "spread": [1.8, 1.4, 1.2]}, "notes_on_the_results": {"doubts": ["The search moved inhibitors by up to 3.5 Å across the face, and the energies include that. No barrier to those moves was calculated, so the layer may block more than this shows."]}}, "SiOCH": "It wasn't calculated, since this layer isn't shown to stay at any of these temperatures, by any of the methods."}, "precursor_on_a_layer_with_one_molecule_missing": {"Cu(111)": {"cell": "1.48 nm², with 150 atoms in the slab and its layer, 2×2 k-points and a cutoff of 540 eV", "doubts": ["Some of these results are doubtful; see the notes after them."], "not_searched": ["No further reaction was searched, since in the learned potential the precursor reacts freely with the face itself."], "whole_molecule": {"held_by": "bonding of its O to the face's Cu and bonding of its Ru to the face's Cu", "shortest_distances_Å": {"its O to the face's Cu": 1.97}, "height_of_its_Ru_above_the_undisturbed_layer's_highest_heavy_atom_Å": -1.1, "bader_charge_of_the_bound_molecule_e": -2.13, "binding_energy_eV": {"r²SCAN+rVV10": -4.04, "rev-vdW-DF2": -2.96, "optB88-vdW": -3.13, "spread": "1.08 eV (27%)"}, "vibrations": "estimated", "desorption": {"log10_prefactor_per_second_at_250_C": 17.0, "log10_rate_constant_per_second": {"r²SCAN+rVV10": [-31.0, -21.8, -15.6], "rev-vdW-DF2": [-18.1, -11.3, -6.8], "optB88-vdW": [-20.1, -13.0, -8.2], "spread": [12.9, 10.5, 8.8]}}}, "fastest_reaction_by_r²SCAN+rVV10_at_250_C": {"equation": "RuO₄ → RuO₃* + O*", "doubts": ["Some of these results are doubtful; see the notes after them."], "sort": "scission of its Ru–O bond", "lengths_at_its_top_Å": {"Ru–O, parting": 2.63}, "barrier_eV": {"r²SCAN+rVV10": 0.64, "rev-vdW-DF2": 0.67, "optB88-vdW": 0.68, "spread": "0.04 eV (6%)"}, "top_eV": {"r²SCAN+rVV10": -3.4, "rev-vdW-DF2": -2.29, "optB88-vdW": -2.45, "spread": "1.11 eV (33%)"}, "reaction_energy_eV": {"r²SCAN+rVV10": -3.51, "rev-vdW-DF2": -2.36, "optB88-vdW": -2.51, "spread": "1.15 eV (33%)"}, "vibrations": "from the clean face and estimated", "log10_prefactor_per_second_at_250_C": 13.2, "notes_on_the_results": {"doubts": ["By r²SCAN+rVV10 at 250 °C its product mostly falls back, so its rate rests on the assumed further step, and would be higher if that is quicker, as when its parts move apart on the metal or one of them desorbs."]}}, "log10_rate_of_the_fastest_reaction_per_site_per_second": {"r²SCAN+rVV10": [-6.1, -4.8, -3.9], "rev-vdW-DF2": [-7.0, -5.5, -4.5], "optB88-vdW": [-7.2, -5.7, -4.7], "spread": [1.1, 0.9, 0.8]}, "notes_on_the_results": {"doubts": ["The search moved inhibitors by up to 2.5 Å across the face, and the energies include that. No barrier to those moves was calculated, so the layer may block more than this shows."]}}, "SiOCH": "It wasn't calculated, since this layer isn't shown to stay at any of these temperatures, by any of the methods."}, "comparison": {"about": "These are calculated steps on ideal slabs, and no forecast of whether or where a film grows, even where the methods agree. A rule that we built on such steps called 22 of 50 published cases of selective deposition rightly (44%), where always saying “no selectivity” gets 25. What follows comes from the same states as the rates above. The precursor's uptake is how often an empty site gains it for at least a second. Where the bound molecule stays that long, every collision is assumed to count, less any that a calculated saddle before that state turns back. Otherwise it's the collisions times the chance of its likeliest reaction that leaves its central atom there. It has a range where a product can fall back or carry that atom off, or where the whole molecule, if it ignored its neighbours, would fill most sites but leaves within a second, as the further step that uses that state up takes a second or no time. Where r²SCAN+rVV10 has a by-product leave within that second, its calculated exit is the further step, and gives no range. By our own criterion the inhibitor stays where a lone molecule takes the layer's form within 100 s at 100 Pa, and then can't return to the gas within a second. A form that loses an H to a metal, or an acidic one to a bare metallic nitride's N or a metal's adsorbed O (whose hop to the metal is assumed), stays instead unless it's over 0.2 eV uphill in free energy, with that H adsorbed or gone as H₂ at 0.1 Pa, and always where we lack the H's energy. The layer is then taken to be complete, unless heat removes one of its molecules, or takes one over the top of a scission on a metal (other than a β hydrogen's), within a second, which may only thin it, and the precursor then has no rate. Nor has it where a form that wouldn't last crosses such a top, or loses one of two fragments other than H, sooner than it returns to the gas. Otherwise, where no form stays the surface is taken to be clean, though a few molecules may still break there, and where only another form does, whose layer wasn't calculated, the precursor has no rate. A layer is full by our own cut-off on what a further molecule gains, and a missing molecule's site is as it was before the inhibitor came. Further bonds, cross-links and reactions of a molecule's leftover ligands are left out, and only a few sorts of loss were searched. A form that has given off a by-product is assumed not to return, though on a hydroxylated oxide it might, by taking a neighbouring OH's proton.", "the_inhibitor's_fate": {"Cu(111)": {"note": "These leave out its decomposition, which has no calculated rate.", "r²SCAN+rVV10": ["stays unless it decomposes", "stays unless it decomposes", "stays unless it decomposes"], "rev-vdW-DF2": ["doesn't stay", "doesn't stay", "doesn't stay"], "optB88-vdW": ["reacts too slowly to stay", "stays only if its by-product can't return", "doesn't stay"]}, "SiOCH": {"r²SCAN+rVV10": ["reacts too slowly to stay", "reacts too slowly to stay", "reacts too slowly to stay"], "rev-vdW-DF2": ["reacts too slowly to stay", "reacts too slowly to stay", "reacts too slowly to stay"], "optB88-vdW": ["reacts too slowly to stay", "reacts too slowly to stay", "reacts too slowly to stay"], "HSE06-D3(BJ)": ["reacts too slowly to stay", "reacts too slowly to stay", "reacts too slowly to stay"], "ωB97M-V": ["reacts too slowly to stay", "reacts too slowly to stay", "reacts too slowly to stay"]}}, "log10_of_the_precursor's_uptake_on_Cu(111)_over_that_on_SiOCH": {"without the inhibitor": {"r²SCAN+rVV10": [13.2, 11.5, 10.2], "rev-vdW-DF2": [13.8, 11.9, 10.6], "optB88-vdW": [12.0, 10.5, 9.5], "spread": [1.8, 1.4, 1.1]}}, "at_250_C": {"the inhibitor": "By r²SCAN+rVV10, on Cu(111) the inhibitor stays unless it decomposes, and on SiOCH it reacts too slowly to stay. On Cu(111) the layer's form lasts only if the H that it loses is carried off. On Cu(111) H₂ removes a better-held molecule of the layer in about 10^1 s (C₅H₇O₂* + H₂ → Hacac + H*, +0.6 eV). What that leaves can differ from the calculated gap. On Cu(111) no rate is given for the layer's loss by heat. On SiOCH the inhibitor would react in about 10^4.7 s, so a longer dose or a slightly lower barrier would leave some of it. On SiOCH the inhibitor's own barrier is rough, as its top is no saddle. By rev-vdW-DF2, on Cu(111) it doesn't stay.", "without the inhibitor": "By r²SCAN+rVV10, on Cu(111) the precursor binds by 3.6 eV and stays, and is assumed to be taken up at every collision, which is an upper limit, as any barrier on its way in is left out. On SiOCH the precursor is taken up by reacting (C–H* + RuO₄ → C–(RuO₄·H)*), at about 10^-7 s⁻¹. On SiOCH a reaction whose path wasn't found could be faster. Its calculated uptake is at least tenfold faster on Cu(111) by all 3 methods."}}, "run_times": {"about": "Measured hours of all the calculations that this pair draws on, most of which other records share. A card is a GPU.", "programs": ["dft", "dft", "PET-MAD-S 1.6.0", "simple-dftd3 1.7"], "r²SCAN+rVV10": {"core_hours": 1219.72}, "rev-vdW-DF2": {"core_hours": 107.23}, "optB88-vdW": {"core_hours": 125.62}, "HSE06-D3(BJ)": {"core_hours": 3.75, "card_hours": 0.1}, "ωB97M-V": {"core_hours": 13.19, "card_hours": 0.23}, "searches, and other runs": {"core_hours": 420.01, "card_hours": 0.18}}}